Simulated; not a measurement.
{"step": "CH3C(O)NCH* + O* → CH3C(O)NC* + OH*", "face": "Ru(10-15)", "about": "Part of a network of reactions for the thermal atomic layer deposition of Ru on itself. The slab was cut from the crystal at rev-vdW-DF2's lattice (a = 2.711, c = 4.276 Å), and is 7.2 Å thick, with its lowest 50% of atoms held. It has narrow (0001) terraces, between steps of both close-packed sorts. In rev-vdW-DF2's tests of this slab with Cl, CO and an adatom, a finer k-mesh than the energies' moved an energy of adsorption by up to 0.01 eV (0.6%), a wider cell (where the site was the same) by 0.01 eV (0.6%), and more held layers by 0.13 eV (7.0%), where the percentages are of those energies' mean size.", "method": "Plane-wave PAW DFT in our DFT code. rev-vdW-DF2 made the structures and vibrations, from starts that learned potentials proposed, and r²SCAN+rVV10, optB88-vdW and RPBE are single points on those structures. optB88-vdW is close kin to rev-vdW-DF2, so their agreement shows little, and RPBE has no dispersion, so it binds large fragments too weakly. A star marks what is adsorbed. Each fragment is alone in its cell on a clean face, where a film that grows is crowded and rough. Energies are electronic, with no zero-point energy unless they say so. The slab is Ru80, with its lowest 40 atoms held, in a cell of 1.35 nm² by 25 Å, with a dipole correction. Its k-mesh is 2×2 shifted for structures and 3×3 for energies, which are extrapolated from a Gaussian smearing of 0.2 eV. Each energy had a search for lower electronic states. rev-vdW-DF2's also tested for a magnet, and the other methods have spin only where it found one. Wavenumbers are with the slab held still, so by the reduced mass the stretch of a bond to one of its atoms is too low, by up to about half where that atom is much the lighter. Reactants and products are each at their lowest found, and apart, from runs that aren't among those timed here. Atoms count as bonded within 1.22 times the sum of their covalent radii plus 0.1 Å, and hollows of different stacking aren't told apart.", "search": "The learned potential PET-MAD began 18 scans and 40 guesses with the bonds half made, and refined the lowest, which it also tried at 24 other places. Another learned potential climbed from 32 copies of the lowest tops. DFT tried 2 of the lowest paths, and a lower one may exist. Moves between sites and conformers are taken to be faster than the step. One calculator jumped between all these structures, which is the likely cause of any warning on its trajectory's energy.", "known_errors": ["Against 15 barriers of small molecules on Ru, Rh, Ir and NiAl, derived from measurements (three are those of functionals that match molecular beams, one of them RPBE), the mean absolute error was 0.41 eV (46% of the mean size) in rev-vdW-DF2, 0.50 (55%) in r²SCAN+rVV10, 0.35 (39%) in optB88-vdW and 0.16 (18%) in RPBE. On average rev-vdW-DF2 put the 7 from the gas 0.56 eV (77%) too low, the 5 splittings on the surface 0.29 eV (31%) too low and the 3 recombinations 0.28 eV (22%) too high. In rev-vdW-DF2, 29 differences between them of over 0.2 eV (0.87 on average) were 58% off, and 86% had the right sign. So rev-vdW-DF2 missed our pass mark (0.2 eV and 25%, with differences under 50% off and 85% right in sign). RPBE met it. Trends between faces are barely tested. No measured case had a halogen, a precursor or a large ligand, or was on Mo or a silicide.", "A random 162 steps were searched again on PET-MAD alone, about three times as hard and from another seed. In rev-vdW-DF2 its top was over 0.1 eV lower (about 14% of a typical barrier) in 24, and that much higher in 11. Only 10 of the lower ones were converged saddles that lead to the products, and those were at most 0.5 eV lower.", "As a test of the program alone, VASP made r²SCAN+rVV10 single points on the same structures for 1099 steps of smaller fragments without spin. Its barriers differed from our DFT code's by a mean 0.004 eV (0.6% of their mean size), and by at most 0.03."], "outcome": "The top is a saddle that was converged on DFT's forces, with a negative curvature along its mode. DFT relaxations from its two sides gave the structures before and after it. Those could stop at 0.05 eV/Å, so either may be a shelf and no true minimum.", "top_above_the_reactants_eV": {"rev-vdW-DF2": 1.4, "r²SCAN+rVV10": 1.42, "optB88-vdW": 1.42, "RPBE": 1.53, "range": "0.13 eV, 9% of their mean size (0.02 eV without RPBE)"}, "reaction_energy_eV": {"rev-vdW-DF2": -0.07, "r²SCAN+rVV10": -0.16, "optB88-vdW": 0.0, "RPBE": 0.03, "range": "0.19 eV, of values near zero (0.16 eV without RPBE)", "signs": "too near zero to tell"}, "rates": {"about": "By transition-state theory, at kT/h over the highest in free energy of the top and the two sides, with no tunnelling, diffusion or count of equivalent paths. Where two fragments meet, a constant is per site, and is to be multiplied by both coverages. The adsorbate's atoms vibrate harmonically on a rigid slab, with imaginary modes and those under 50 cm⁻¹ raised to that, which understates the entropy of what is loosely bound.", "°C": [200, 300, 400], "forward": {"rev-vdW-DF2_zero_point_change_to_the_top_eV": -0.06, "rev-vdW-DF2_prefactor_over_the_top_at_300_°C_per_s": "1.3e+13", "log10_rate_constant_per_s": {"rev-vdW-DF2": [-1.2, 1.3, 3.1], "r²SCAN+rVV10": [-1.4, 1.2, 3.0], "optB88-vdW": [-1.5, 1.1, 2.9], "RPBE": [-2.6, 0.1, 2.1], "range": [1.4, 1.2, 1.0], "range_without_RPBE": [0.3, 0.2, 0.2]}}, "backward": {"rev-vdW-DF2_zero_point_change_to_the_top_eV": -0.05, "rev-vdW-DF2_prefactor_over_the_top_at_300_°C_per_s": "4.7e+12", "log10_rate_constant_per_s": {"rev-vdW-DF2": [-2.4, 0.2, 2.1], "r²SCAN+rVV10": [-3.6, -0.7, 1.3], "optB88-vdW": [-1.9, 0.6, 2.4], "RPBE": [-2.8, -0.1, 1.8], "range": [1.7, 1.3, 1.1], "range_without_RPBE": [1.7, 1.3, 1.1]}}}, "in_rev-vdW-DF2": {"apart": {"CH3C(O)NCH*": "C to 2 Ru; N to 1 Ru; O to 1 Ru", "O*": "O to 2 Ru", "CH3C(O)NC*": "C to 4 Ru; N to 1 Ru; O to 1 Ru", "OH*": "O to 2 Ru"}, "along_the_path": {"before": {"eV_against_the_top_on_the_structures_mesh": -1.17, "parting_C1–H2_Å": 1.1, "forming_H2–O10_Å": 2.22, "bonded": "C to 2 Ru; N to 2 Ru; O to 1 Ru; O to 2 Ru"}, "top": {"eV_against_the_top_on_the_structures_mesh": 0.0, "parting_C1–H2_Å": 1.85, "forming_H2–O10_Å": 1.03, "bonded": "C to 2 Ru; N to 2 Ru; O to 1 Ru; O to 2 Ru"}, "after": {"eV_against_the_top_on_the_structures_mesh": -0.73, "parting_C1–H2_Å": 3.96, "forming_H2–O10_Å": 0.98, "bonded": "C to 3 Ru; N to 1 Ru; O to 1 Ru; O to 2 Ru"}}, "at_the_top": {"bonds_to_the_slab_Å": {"C1–Ru(s)": [1.97, 2.26], "N3–Ru(s)": [2.13, 2.25], "O9–Ru(s)": [2.13], "O10–Ru(s)": [2.04, 2.06]}, "own_bonds_Å": {"C1–N3": 1.34, "N3–C4": 1.38, "C4–C5": 1.49, "C4–O9": 1.26}, "bader_charge_e": -1.33, "bader_charges_e": {"C1": 0.08, "N3": -1.24, "C4": 1.24, "C5": 0.03, "O9": -1.09, "O10": -1.03}, "work_function_eV": {"clean": 4.87, "with_it": 4.48}, "d_band_centre_of_the_bonded_atoms_when_clean_eV": -1.41, "largest_move_of_a_slab_atom_Å": 0.14, "wavenumbers_cm-1": "54i 48 107 137 155 165 216 250 260 310 389 446 512 529 633 810 898 964 981 997 1188 1283 1345 1398 1414 1487 2563 2930 3005 3071", "structure_Å": "C1 0.00 0.00 0.76; H2 1.76 0.10 1.31; N3 -0.88 -0.93 1.17; C4 -0.85 -1.93 2.12; C5 0.02 -1.79 3.31; H6 -0.11 -0.80 3.79; H7 -0.18 -2.59 4.02; H8 1.08 -1.84 2.99; O9 -1.55 -2.95 1.91; O10 2.79 0.15 1.35; Ru(s) -0.34 1.17 -0.78; Ru(s) -0.12 -1.59 -0.84; Ru(s) -2.48 -0.45 -0.16; Ru(s) -2.14 -3.19 -0.13; Ru(s) 3.32 1.63 0.05; Ru(s) 3.62 -1.22 0.06"}}, "run_times": ["a search for a fragment's poses with the learned potential PET-MAD (89 atoms): 896 s on 16 vCPUs (Intel Xeon).", "a search for a step's saddles with the learned potential PET-MAD (90 atoms): 1,926 s on 16 vCPUs (Intel Xeon).", "rev-vdW-DF2 search for a saddle and its ends in our DFT code, with the learned potential PET-MAD choosing the steps (90 atoms): 1,989 s on 16 vCPUs (Intel Xeon).", "rev-vdW-DF2 relaxation of a slab in our DFT code (80 atoms): 45 s on 16 vCPUs (AMD EPYC).", "rev-vdW-DF2 single point on a slab in our DFT code, with a search for lower electronic states, 3 runs (80 to 90 atoms): 31 to 640 s each on 16 vCPUs (AMD EPYC, Intel Xeon).", "r²SCAN+rVV10 single point on a slab in our DFT code, with a search for lower electronic states, 2 runs (80 to 90 atoms): 170 to 220 s each on 16 vCPUs (AMD EPYC).", "optB88-vdW single point on a slab in our DFT code, with a search for lower electronic states, 2 runs (80 to 90 atoms): 45 to 82 s each on 16 vCPUs (AMD EPYC).", "RPBE single point on a slab in our DFT code, with a search for lower electronic states, 2 runs (80 to 90 atoms): 39 to 77 s each on 16 vCPUs (AMD EPYC).", "searches for saddles and their ends with a learned potential, and not DFT (90 atoms): 10 s on one shared H100.", "rev-vdW-DF2 force constants of an adsorbate by finite differences in our DFT code, 2 runs (90 atoms): 689 to 945 s each on 16 vCPUs (AMD EPYC)."]}